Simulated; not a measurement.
{"formula": "Rb3OsH7", "space_group": "P4_2/mnm", "property": "electric field gradients and quadrupole couplings", "method": {"name": "r²SCAN", "program": "dft", "known_error": "These runs use's own PAW data, which differ from the ground state's."}, "notes": ["The gradients are for atoms at rest. Vzz is the tensor's principal value of largest size. A coupling is the size of eQVzz/h, for the isotope's tabulated quadrupole moment Q (Stone, IAEA, INDC(NDS)-0833, 2021). A site's number counts its element's sites in the structure's order.", "Spin–orbit coupling is left out, which can move the gradients at and beside Os. In our tests it moved some heavy elements' by next to nothing, and Bi's in Bi₂Se₃ by over half.", "We haven't compared a gradient at Os with measurement, so the known error doesn't cover it.", "Our tests had no ²H.", "The remaining notes are on the crystal's structure and ground state.", "The gap in r²SCAN is typically 20 to 30% too narrow, by our tests.", "With spin–orbit coupling a gap in r²SCAN is usually too narrow, so it needn't be nearer the real one than the gap without."], "structure": {"cell": {"a": 11.241, "c": 6.007}, "sites": [["Rb", "4f", 0.1212, 0.1212, 0], ["Rb", "8i", 0.2008, 0.4678, 0], ["Os", "4g", 0.199, 0.801, 0], ["H", "4g", 0.3044, 0.6956, 0], ["H", "8i", 0.0863, 0.6954, 0], ["H", "8j", 0.266, 0.266, 0.239], ["H", "8j", 0.3853, 0.3853, 0.3281]], "relaxed_in": "r²SCAN", "starting_structure": "a guess, made by putting other elements into another crystal's structure, and relaxing or resizing it with learned potentials"}, "values": {"sites": {"Rb1": {"Vzz_1e21_V_per_m2": 4.67, "asymmetry": 0.36, "isotope": "87Rb", "quadrupole_coupling_size_MHz": 15.1, "highest_NQR_line_MHz": 7.7}, "Rb2": {"Vzz_1e21_V_per_m2": 8.99, "asymmetry": 0.45, "isotope": "87Rb", "quadrupole_coupling_size_MHz": 29.0, "highest_NQR_line_MHz": 15.0}, "Os": {"Vzz_1e21_V_per_m2": -13.8, "asymmetry": 0.48, "Vzz_axis": "at right angles to c (towards a neighbouring H)", "isotope": "189Os", "quadrupole_coupling_size_MHz": 287, "highest_NQR_line_MHz": 149}, "H1": {"Vzz_1e21_V_per_m2": 1.29, "asymmetry": 0.04, "isotope": "2H", "quadrupole_coupling_size_MHz": 0.089, "highest_NQR_line_MHz": 0.068}, "H2": {"Vzz_1e21_V_per_m2": 1.04, "asymmetry": 0.03, "isotope": "2H", "quadrupole_coupling_size_MHz": 0.072, "highest_NQR_line_MHz": 0.055}, "H3": {"Vzz_1e21_V_per_m2": 1.38, "asymmetry": 0.12, "isotope": "2H", "quadrupole_coupling_size_MHz": 0.095, "highest_NQR_line_MHz": 0.074}, "H4": {"Vzz_1e21_V_per_m2": 1.19, "asymmetry": 0.13, "isotope": "2H", "quadrupole_coupling_size_MHz": 0.082, "highest_NQR_line_MHz": 0.064}}}, "ground_state": {"method": "r²SCAN", "program": "dft", "energy_above_hull_meV_per_atom": 0, "magnetic_order": "none"}, "notes_on_the_results": {"notes": ["By Löwdin's projections in the DFT code, Os's d orbitals hold 7.27 electrons, and dxy + dx²−y² − (dxz + dyz)/2 − dz² is −0.60, with z along the axis of Vzz. These counts move charge from anions to cations, so they compare only between sites with like neighbours, and to about 0.03 electron. A positive imbalance makes Vzz more positive, but uneven p orbitals, which aren't counted, often outweigh it.", "The remaining notes are on the crystal's structure and ground state.", "An estimate puts this formula's other structure higher. It rests on a stored DFT result in the DFT code's r²SCAN+rVV10, shifted by a fit to the scale of the DFT code's r²SCAN. Only the shift depends on a structure that a learned potential relaxed."]}, "run_times": {"this_property": ["r²SCAN single point with electric field gradients (44 atoms, 54 k-points): 71 s on 4 vCPUs (Intel Xeon).", "r²SCAN single point (44 atoms, 54 k-points): 14 s on 16 vCPUs (AMD EPYC).", "Together these used 8.5 vCPU-minutes."]}}